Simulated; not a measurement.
{"step": "CH2CH* → CH2C* + H*", "face": "Rh(211)", "about": "Part of a network of reactions for the thermal atomic layer deposition of Rh on itself. The slab was cut from the crystal at rev-vdW-DF2's lattice (a = 3.811 Å), and is 8.4 Å thick, with its lowest 50% of atoms held. It has (111) terraces three atoms wide, between (100) steps. In rev-vdW-DF2's tests of this slab with Cl, CO and an adatom, a finer k-mesh than the energies' moved an energy of adsorption by up to 0.02 eV (1.3%), a wider cell (where the site was the same) by 0.006 eV (0.4%), and more held layers by 0.03 eV (1.7%), where the percentages are of those energies' mean size. The clean slab has no moment in rev-vdW-DF2, but r²SCAN+rVV10 has a magnetic state that is 2 meV an atom lower, which isn't used.", "method": "Plane-wave PAW DFT in our DFT code. rev-vdW-DF2 made the structures and vibrations, from starts that learned potentials proposed, and r²SCAN+rVV10, optB88-vdW and RPBE are single points on those structures. optB88-vdW is close kin to rev-vdW-DF2, so their agreement shows little, and RPBE has no dispersion, so it binds large fragments too weakly. A star marks what is adsorbed. Each fragment is alone in its cell on a clean face, where a film that grows is crowded and rough. Energies are electronic, with no zero-point energy unless they say so. The slab is Rh72, with its lowest 36 atoms held, in a cell of 1.07 nm² by 22.5 Å, with a dipole correction. Its k-mesh is 2×2 shifted for structures and 3×3 for energies, which are extrapolated from a Gaussian smearing of 0.2 eV. Each energy had a search for lower electronic states. rev-vdW-DF2's also tested for a magnet, and the other methods have spin only where it found one. Wavenumbers are with the slab held still, so by the reduced mass the stretch of a bond to one of its atoms is too low, by up to about half where that atom is much the lighter. Reactants and products are each at their lowest found, and apart, from runs that aren't among those timed here. Atoms count as bonded within 1.22 times the sum of their covalent radii plus 0.1 Å, and hollows of different stacking aren't told apart.", "search": "The learned potential PET-MAD began 18 scans and 40 guesses with the bonds half made, and refined the lowest, which it also tried at 24 other places. Another learned potential climbed from 32 copies of the lowest tops. DFT tried 3 of the lowest paths, and a lower one may exist. Moves between sites and conformers are taken to be faster than the step. One calculator jumped between all these structures, which is the likely cause of any warning on its trajectory's energy.", "known_errors": ["Against 15 barriers of small molecules on Ru, Rh, Ir and NiAl, derived from measurements (three are those of functionals that match molecular beams, one of them RPBE), the mean absolute error was 0.41 eV (46% of the mean size) in rev-vdW-DF2, 0.50 (55%) in r²SCAN+rVV10, 0.35 (39%) in optB88-vdW and 0.16 (18%) in RPBE. On average rev-vdW-DF2 put the 7 from the gas 0.56 eV (77%) too low, the 5 splittings on the surface 0.29 eV (31%) too low and the 3 recombinations 0.28 eV (22%) too high. In rev-vdW-DF2, 29 differences between them of over 0.2 eV (0.87 on average) were 58% off, and 86% had the right sign. So rev-vdW-DF2 missed our pass mark (0.2 eV and 25%, with differences under 50% off and 85% right in sign). RPBE met it. Trends between faces are barely tested. No measured case had a halogen, a precursor or a large ligand, or was on Mo or a silicide.", "A random 162 steps were searched again on PET-MAD alone, about three times as hard and from another seed. In rev-vdW-DF2 its top was over 0.1 eV lower (about 14% of a typical barrier) in 24, and that much higher in 11. Only 10 of the lower ones were converged saddles that lead to the products, and those were at most 0.5 eV lower.", "As a test of the program alone, VASP made r²SCAN+rVV10 single points on the same structures for 1099 steps of smaller fragments without spin. Its barriers differed from our DFT code's by a mean 0.004 eV (0.6% of their mean size), and by at most 0.03."], "outcome": "The top is a saddle that was converged on DFT's forces, with a negative curvature along its mode. DFT relaxations from its two sides gave the structures before and after it. Those could stop at 0.05 eV/Å, so either may be a shelf and no true minimum.", "top_above_the_reactants_eV": {"rev-vdW-DF2": 0.3, "r²SCAN+rVV10": 0.19, "optB88-vdW": 0.48, "RPBE": 0.64, "range": "0.45 eV, 112% of their mean size (0.29 eV without RPBE)"}, "reaction_energy_eV": {"rev-vdW-DF2": -0.41, "r²SCAN+rVV10": -0.56, "optB88-vdW": -0.27, "RPBE": -0.1, "range": "0.46 eV, 137% of their mean size (0.29 eV without RPBE)", "signs": "agree"}, "rates": {"about": "By transition-state theory, at kT/h over the highest in free energy of the top and the two sides, with no tunnelling, diffusion or count of equivalent paths. Where two fragments meet, a constant is per site, and is to be multiplied by both coverages. The adsorbate's atoms vibrate harmonically on a rigid slab, with imaginary modes and those under 50 cm⁻¹ raised to that, which understates the entropy of what is loosely bound.", "°C": [200, 300, 400], "forward": {"rev-vdW-DF2_zero_point_change_to_the_top_eV": -0.2, "rev-vdW-DF2_prefactor_over_the_top_at_300_°C_per_s": "4.3e+12", "log10_rate_constant_per_s": {"rev-vdW-DF2": [11.5, 11.7, 11.9], "r²SCAN+rVV10": [12.6, 12.7, 12.8], "optB88-vdW": [9.6, 10.2, 10.6], "RPBE": [7.9, 8.8, 9.4], "range": [4.7, 3.9, 3.4], "range_without_RPBE": [3.0, 2.5, 2.2]}}, "backward": {"rev-vdW-DF2_zero_point_change_to_the_top_eV": -0.03, "rev-vdW-DF2_prefactor_over_the_top_at_300_°C_per_s": "5.7e+12", "log10_rate_constant_per_s": {"rev-vdW-DF2": [5.5, 6.8, 7.7], "r²SCAN+rVV10": [5.1, 6.4, 7.4], "optB88-vdW": [5.1, 6.4, 7.4], "RPBE": [5.2, 6.6, 7.5], "range": [0.4, 0.4, 0.3], "range_without_RPBE": [0.4, 0.4, 0.3]}}}, "in_rev-vdW-DF2": {"apart": {"CH2CH*": "C to 2 Rh; C to 1 Rh", "CH2C*": "C to 3 Rh; C to 1 Rh", "H*": "H to 2 Rh"}, "along_the_path": {"before": {"eV_against_the_top_on_the_structures_mesh": -0.1, "parting_C1–H2_Å": 1.19, "bonded": "C to 3 Rh; H to 1 Rh (×2); C to 2 Rh"}, "top": {"eV_against_the_top_on_the_structures_mesh": 0.0, "parting_C1–H2_Å": 1.49, "bonded": "C to 3 Rh; H to 1 Rh; C to 2 Rh"}, "after": {"eV_against_the_top_on_the_structures_mesh": -0.67, "parting_C1–H2_Å": 3.3, "bonded": "C to 3 Rh; H to 3 Rh; C to 1 Rh"}}, "at_the_top": {"bonds_to_the_slab_Å": {"C1–Rh(s)": [2.01, 2.02, 2.06], "H2–Rh(s)": [1.64], "C3–Rh(s)": [2.15, 2.43]}, "own_bonds_Å": {"C1–C3": 1.46, "C3–H4": 1.1, "C3–H5": 1.14}, "bader_charge_e": -0.38, "bader_charges_e": {"C1": -0.3, "H2": 0.01, "C3": -0.17, "H4": 0.07, "H5": 0.01}, "work_function_eV": {"clean": 5.15, "with_it": 4.87}, "d_band_centre_of_the_bonded_atoms_when_clean_eV": -1.76, "largest_move_of_a_slab_atom_Å": 0.18, "wavenumbers_cm-1": "671i 180 353 360 374 441 459 539 914 952 1091 1339 1854 2492 2927", "structure_Å": "C1 0.00 0.00 0.13; H2 0.82 0.95 0.93; C3 -0.79 -0.71 1.14; H4 -1.19 -0.12 1.98; H5 -0.23 -1.59 1.61; Rh(s) 0.90 -1.08 -1.31; Rh(s) -1.22 0.65 -1.35; Rh(s) 1.24 1.50 -0.55; Rh(s) -2.59 -1.13 0.05; Rh(s) -0.55 -2.88 0.06"}}, "run_times": ["a search for a fragment's poses with the learned potential PET-MAD (77 atoms): 124 s on 16 vCPUs (AMD EPYC).", "a search for a step's saddles with the learned potential PET-MAD (77 atoms): 363 s on 16 vCPUs (AMD EPYC).", "rev-vdW-DF2 search for a saddle and its ends in our DFT code, with the learned potential PET-MAD choosing the steps (77 atoms): 813 s on 16 vCPUs (AMD EPYC).", "rev-vdW-DF2 relaxation of a slab in our DFT code (72 atoms): 34 s on 16 vCPUs (AMD EPYC).", "rev-vdW-DF2 single point on a slab in our DFT code, with a search for lower electronic states, 3 runs (72 to 77 atoms): 15 to 354 s each on 16 vCPUs (AMD EPYC).", "r²SCAN+rVV10 single point on a slab in our DFT code, with a search for lower electronic states, 2 runs (72 to 77 atoms): 139 to 275 s each on 16 vCPUs (AMD EPYC).", "optB88-vdW single point on a slab in our DFT code, with a search for lower electronic states, 2 runs (72 to 77 atoms): 33 to 44 s each on 16 vCPUs (AMD EPYC).", "RPBE single point on a slab in our DFT code, with a search for lower electronic states, 2 runs (72 to 77 atoms): 38 to 42 s each on 16 vCPUs (AMD EPYC).", "searches for saddles and their ends with a learned potential, and not DFT (77 atoms): 20 s on one shared H100.", "rev-vdW-DF2 force constants of an adsorbate by finite differences in our DFT code (77 atoms): 855 s on 16 vCPUs (Intel Xeon)."]}